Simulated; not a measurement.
{"formula": "Y3VO6", "space_group": "Cmc2_1", "property": "spontaneous polarisation and its reversal", "method": {"name": "r²SCAN+U (U = 1 eV on V), by the Berry phase along a path from a relaxed non-polar structure, at 0 K", "program": "The DFT code, with our own scripts for that structure, the path, the branch and the barrier", "known_error": "In our tests on 22 ferroelectric phases, the polarisation at 0 K was typically 28% from the one measured at finite temperature and usually too high, by half or more in all five with barriers under 5 meV per atom. At worst it was 6.6 times the measured one in SrBi₂Ta₂O₉ and 3.5 times in Sn₂P₂S₆, or 1.9 and 2.3 times other published values, which we took up only after seeing those misses. No measurement tests the barrier or the field."}, "notes": ["The polarisation by this route is the change from the reference, a non-polar structure halfway to the reversed crystal, on the one branch that the Berry phase follows over 7 points of a path from there to the crystal, which are interpolated and not relaxed. It is the charge that this route carries, and one that moves other atoms, or turns whole molecules, can give another size or the opposite sign.", "The reference is the top of the path. Another route could be easier.", "References were sought only in the cell of the crystal's magnetic order. An antipolar order that needs a larger cell wasn't tried, and could lie far lower, even below the crystal.", "The remaining notes are on the crystal's structure and ground state.", "In our tests on oxides, the gap in r²SCAN with a U missed measured ones by 0.5 eV on average, and was about as often too wide as too narrow.", "r²SCAN+U can choose the wrong magnetic order, or give one to a crystal that really has none."], "caution": "Some of these results are doubtful; see the notes after them.", "structure": {"cell": {"a": 8.929, "b": 10.786, "c": 5.478}, "sites": [["Y", "4a", 0, 0.1038, 0], ["Y", "8b", 0.2032, 0.3857, 0.0537], ["V", "4a", 0, 0.3463, 0.5611], ["O", "4a", 0, 0.2763, 0.2444], ["O", "4a", 0, 0.4901, 0.8802], ["O", "8b", 0.149, 0.2539, 0.7442], ["O", "8b", 0.1588, 0.0138, 0.2773]], "relaxed_in": "r²SCAN+U (U = 1 eV on V)", "starting_structure": "a calculated one from the Alexandria database"}, "values": {"spontaneous_polarisation_μC_per_cm2": null, "switching_barrier_upper_bound_meV_per_atom": 140, "polar_well_depth_upper_bound_meV_per_atom": null, "ideal_switching_field_upper_bound_MV_per_cm": null, "polarisation_by_this_route_μC_per_cm2": 7.8, "its_components_along_the_axes_μC_per_cm2": {"c": 7.8}, "quanta_between_branches_μC_per_cm2": {"c": 33.3}, "shifts_along_the_polarisation_Å": {"Y1": -0.15, "Y2": 0.14, "V": 0.18, "O1": -0.29, "O2": 0.56, "O3": -0.13, "O4": 0.0}, "reference_band_gap_eV": 1.47, "reference_energy_above_the_crystal_meV_per_atom": null, "reference_structure": {"space_group": "C2/c", "cell": {"a": 8.769, "b": 10.941, "c": 5.521, "beta": 91.46}, "sites": [["Y", "4e", 0, 0.3962, 0.25], ["Y", "8f", 0.2123, 0.1143, 0.2709], ["V", "4e", 0, 0.849, 0.25], ["O", "4a", 0, 0, 0], ["O", "4c", 0.25, 0.25, 0], ["O", "8f", 0.0893, 0.2485, 0.5185], ["O", "8f", 0.1555, 0.4961, 0.9886]]}}, "ground_state": {"method": "r²SCAN+U", "program": "dft", "energy_above_hull_meV_per_atom": 82, "magnetic_order": "antiferromagnetic"}, "notes_on_the_results": {"notes": ["Those differ slightly, which adds to the error of any difference between the runs, and can by itself fail a check.", "The polarisation is given as this route's and not as the crystal's, since the route carries so little charge for its barrier that a field is unlikely to drive it.", "Relaxed with its symmetry held, the reference came out 140 meV per atom above the crystal. It is given with its own axes, origin and order of sites.", "The shifts of the crystal's sites run from the reference to the crystal, and are measured from the mean of the O atoms. The largest shift in any direction is 0.68 Å, of O.", "The ideal field, which is too unsure to be given as a value, came out as 471 MV/cm, from the path's steepest slope of the energy against the polarisation, with the whole crystal turning over at once. Real crystals switch at far lower fields, by moving the walls between domains, if they don't break down first.", "The path has a gap at every point that was calculated.", "Another reference, in space group P2_1/m, lies 145 meV per atom above the crystal. It gives no polarisation, since the electrons' state and its Berry phase couldn't be followed smoothly to it.", "With a U this crystal's electrons have several states, which weren't searched again in the reference. That could therefore lie lower, so its energy, the well's depth and the field aren't given as values. Where a reference slides back into the crystal, it is relaxed again from a symmetric filling of the orbitals, which can leave it tens of meV per atom too high.", "The remaining notes are on the crystal's structure and ground state.", "Another structure of this formula, one from Alexandria in space group R-3, lies 60 meV per atom below the crystal."]}, "run_times": {"this_property": ["r²SCAN+U relaxation, 2 runs (40 atoms, 24 k-points, spin-polarised): 54 s (9 steps) and 84 s (18 steps) on 16 vCPUs (AMD EPYC).", "r²SCAN+U single point, 2 runs (40 atoms, spin-polarised): 78 s (84 k-points) and 85 s (90 k-points) on 16 vCPUs (AMD EPYC).", "r²SCAN+U single point with band energies, 5 runs (40 atoms, spin-polarised): from 95 s (90 k-points, bands at 6 k-points) to 2.9 min (84 k-points, bands at 75 k-points) on 16 vCPUs (AMD EPYC), summing to 10 min.", "r²SCAN+U single point with Berry-phase polarisation, 11 runs (40 atoms, 45 k-points, spin-polarised): 2.5 to 7.2 min each on 16 vCPUs (AMD EPYC), summing to 46 min.", "r²SCAN+U single point with Berry-phase polarisation, 8 runs (40 atoms, 45 k-points, spin-polarised): 24 to 67 s each on 16 vCPUs (AMD EPYC), summing to 5.1 min.", "r²SCAN+U single point with Berry-phase polarisation, with its SCF unconverged (40 atoms, 45 k-points, spin-polarised): 2.1 min on 16 vCPUs (AMD EPYC).", "Together these used 18 vCPU-hours."]}}